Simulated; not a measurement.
{"formula": "Bi5Ir2O12", "space_group": "C2/m", "property": "relaxed structure and formation energy", "method": {"name": "r²SCAN", "program": "The DFT code, and the DFT code for spin–orbit coupling, in r²SCAN's locally collinear form", "known_error": "On oxides and halides in our tests, it missed measured formation enthalpies by 0.07 eV per atom and volumes by 1% on average. Its competing phases and elements may have used any of our builds. Put on one zero, their energies agreed within 0.13 meV per atom in nine of ten, but about one magnetic run in fifty ended in another state."}, "notes": ["A learned potential took the relaxation's first steps, and DFT finished it. No distortion of lower symmetry was looked for, except any that an order of spins or orbitals brings, so the crystal may be unstable against one.", "The values with spin–orbit coupling rest on a further run, with no atom moved and the spins started along c. All the others leave it out. In our tests on four compounds of Pb, formation energies lay 0.12 eV per atom below measured enthalpies on average without the coupling, and 0.03 below with it.", "The hull is built from a list of measured and predicted phases of these elements, in the same method. Most of those were relaxed by a learned potential and then loosely by DFT, which in a few left the potential's cell as it was.", "In our tests the cohesive energies of 22 transition metals missed by 0.4 eV per atom on average, and a compound carries its elements' errors in proportion.", "Without spin–orbit coupling, which lowers free atoms of Tl, Pb, Bi and Po, the cohesive energy is too high.", "The states at the Fermi level are averaged over about 0.1 eV.", "A label such as Bi1 counts that element's sites, in the structure's order.", "The formation energy is relative to rhombohedral Bi, fcc Ir and O₂ molecules.", "Our list of phases has no other structure of this formula, so none was compared.", "Without a U, r²SCAN can turn an insulating oxide or halide with moments into a metal.", "r²SCAN can give a metal moments that are too large, or that the real one lacks, and can choose the wrong order."], "values": {"formation_energy_eV_per_atom": -1.123, "energy_above_hull_meV_per_atom": 47, "cohesive_energy_eV_per_atom": 4.27, "band_gap_eV": 0.0, "states_at_fermi_level_per_eV_per_atom": 0.24, "unenhanced_sommerfeld_coefficient_mJ_per_K2_per_mol_of_atoms": 0.56, "density_g_per_cm3": 9.79, "volume_Å3_per_atom": 14.47, "magnetic_order": "antiferromagnetic", "kind_of_order_is_decided_in_this_method": true, "net_moment_μB_per_formula_unit": 0.0, "formation_energy_with_spin_orbit_eV_per_atom": -1.01, "band_gap_with_spin_orbit_eV": 0.0, "states_at_fermi_level_with_spin_orbit_per_eV_per_atom": 0.28, "dimensions_of_bonding": 3, "is_polar": false, "nearest_neighbours_Å": {"Ir–O": 1.97, "Bi–O": 2.35}, "neighbours": {"Bi1": "6 O (4 at 2.40 and 2 at 2.42 Å) [BiO₆ octahedron, angles 78 to 102°]", "Bi2 and Bi3": "7 O at 2.35 to 2.52 Å", "Ir": "6 O (2 at 1.97, 2 at 1.98 and 2 at 2.03 Å) [IrO₆ octahedron, angles 79 to 100°]", "O1": "2 Ir at 1.98 Å (101° apart) and 1 Bi at 2.42 Å", "O2": "2 Ir at 2.03 Å (100° apart) and 2 Bi at 2.42 and 2.52 Å", "O3": "4 Bi at 2.35 to 2.48 Å", "O4": "1 Ir at 1.97 Å and 3 Bi (1 at 2.38, 1 at 2.39 and 1 at 2.48 Å)"}, "shortest_distances_of_other_pairs_Å": {"Ir–Ir": 3.05, "Bi–Ir": 3.43, "Bi–Bi": 3.54}, "lowest_mixture_of_other_formulas": [{"formula": "Bi3Ir3O11", "space_group": "Pn-3", "share_of_atoms": 0.447, "formation_energy_eV_per_atom": -1.102, "structure_is_from": "the Materials Project"}, {"formula": "Bi3IrO7", "space_group": "P-1", "share_of_atoms": 0.289, "formation_energy_eV_per_atom": -1.172, "structure_is_by_analogy": true}, {"formula": "Bi2O3", "space_group": "P2_1/c", "share_of_atoms": 0.263, "formation_energy_eV_per_atom": -1.284, "structure_is_from": "the Materials Project"}], "energy_above_that_mixture_meV_per_atom": 47}, "structure": {"cell": {"a": 12.684, "b": 6.152, "c": 7.361, "beta": 106.81}, "sites": [["Bi", "2a", 0, 0, 0], ["Bi", "4i", 0.3014, 0, 0.1448], ["Bi", "4i", 0.3042, 0, 0.6654], ["Ir", "4h", 0, 0.2477, 0.5], ["O", "4i", 0.0021, 0, 0.3296], ["O", "4i", 0.4967, 0, 0.675], ["O", "8j", 0.1533, 0.2459, 0.0842], ["O", "8j", 0.1617, 0.2646, 0.5853]], "relaxed_in": "r²SCAN", "before_relaxation": {"source": "a calculated one from the Alexandria database", "space_group": "C2/m", "cell": {"a": 12.782, "b": 6.214, "c": 7.418, "beta": 106.64}, "sites": [["Bi", "2a", 0, 0, 0], ["Bi", "4i", 0.3022, 0, 0.1424], ["Bi", "4i", 0.3036, 0, 0.6634], ["Ir", "4h", 0, 0.2481, 0.5], ["O", "4i", 0.0013, 0, 0.3297], ["O", "4i", 0.4971, 0, 0.6756], ["O", "8j", 0.1528, 0.2465, 0.0807], ["O", "8j", 0.1622, 0.2663, 0.5827]]}}, "notes_on_the_results": {"notes": ["Through its 6 O, Bi1 shares edges with 2 Bi, and corners with 8 Bi (Bi–O–Bi 123 to 127°) and 4 Ir. Through its 7 O, Bi2 shares edges with 7 Bi and 2 Ir, and corners with 3 Bi. Through its 7 O, Bi3 shares edges with 6 Bi and 2 Ir, and corners with 3 Bi and 2 Ir. Through its 6 O, Ir shares edges with 4 Bi and 2 Ir, and corners with 4 Bi.", "The relaxed crystal is itself among the listed phases, one from Alexandria.", "It has no gap, as the valence and conduction bands overlap, by at least 0.22 eV.", "With spin–orbit coupling it has no gap, as the valence and conduction bands overlap by at least 0.14 eV. Without it there is none, as they overlap by at least 0.22 eV. The two overlaps come from different k-points, so a change in them needn't all be the coupling's.", "Spin–orbit coupling takes its largest spin moment from 0.26 to 0.13 μB.", "The run with the coupling was started afresh, and also from larger moments. The starts ended within 0.1 meV per atom of each other, and the first is given.", "With spin–orbit coupling, Ir's spin density can point many ways within each atom, and r²SCAN has no unique form for that. The run with it takes the locally collinear form, which follows the spin's direction at each point. The gap and Ir's spin can depend strongly on that choice, and on the code. The projected form, which is the DFT code's default and takes only the spin along one axis, tends to give narrower gaps, and the multicollinear form wider ones. None is known to be the most accurate. We haven't tested this form's energies or densities of states against another code."]}, "run_times": {"relaxation_and_ground_state": ["The learned potential PET-MAD, first guess at the structure, which DFT may not use (19 atoms): 12 s on 4 vCPUs (AMD EPYC).", "r²SCAN single point (19 atoms, 36 k-points, spin-polarised): 42 s on 4 vCPUs (Intel Xeon).", "r²SCAN single point, 22 runs: from 5 s (19 atoms, 120 k-points, light settings) to 84 s (38 atoms, 192 k-points, spin-polarised) on 16 vCPUs (AMD EPYC), summing to 9.2 min.", "r²SCAN relaxation, 4 runs: from 18 s (19 atoms, 135 k-points, 8 steps) to 3.1 min (38 atoms, 192 k-points, spin-polarised, 5 steps) on 16 vCPUs (AMD EPYC), summing to 7.0 min.", "r²SCAN single point with band energies, 3 runs (38 atoms, 192 k-points, spin-polarised): from 1.8 min (bands at 15 k-points) to 4.0 min (bands at 234 k-points) on 16 vCPUs (AMD EPYC), summing to 7.8 min.", "r²SCAN single point with band energies (38 atoms, 32 k-points, bands at 14 k-points, with the density of states on a finer mesh, spin-polarised): 3.6 min on 16 vCPUs (Intel Xeon).", "r²SCAN+SOC single point with band energies, 2 runs (38 atoms, 32 k-points, bands at 14 k-points, with a search for the band edges over many further k-points, with the density of states on a finer mesh): 34 to 45 min each on 16 vCPUs (Intel Xeon).", "Together these used 28 vCPU-hours."]}}